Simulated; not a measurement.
{"fragment": "AlFI", "formula": "AlFI", "face": "CoAl(110)", "about": "Part of a network of reactions for the thermal atomic layer deposition of CoAl on itself. The slab was cut from the crystal at rev-vdW-DF2's lattice (a = 2.839 Å), and is 6.2 Å thick, with its lowest 50% of atoms held and Al and Co outermost. It's the face that NiAl and RhAl have lowest in rev-vdW-DF2, and its surface energy is 5% above that of CoAl's own lowest, (210), at the middle of the film's range of chemical potentials. In rev-vdW-DF2's tests of this slab with Cl, CO and an adatom, a finer k-mesh than the energies' moved an energy of adsorption by up to 0.02 eV (0.8%), a wider cell (where the site was the same) by 0.006 eV (0.3%), and more held layers by 0.04 eV (1.9%), where the percentages are of those energies' mean size. The clean slab has no moment in rev-vdW-DF2, but r²SCAN+rVV10 has a magnetic state that is 41 meV an atom lower, which isn't used.", "method": "Plane-wave PAW DFT. rev-vdW-DF2 made the structures and vibrations, from starts that learned potentials proposed, and r²SCAN+rVV10, optB88-vdW and RPBE are single points on those structures. optB88-vdW is close kin to rev-vdW-DF2, so their agreement shows little, and RPBE has no dispersion, so it binds large fragments too weakly. A star marks what is adsorbed. Each fragment is alone in its cell on a clean face, where a film that grows is crowded and rough. Energies are electronic, with no zero-point energy unless they say so. The slab is Al32Co32, with its lowest 32 atoms held, in a cell of 0.91 nm² by 22.5 Å, with a dipole correction. Its k-mesh is 2×2 shifted for structures and 3×3 shifted for energies, which are extrapolated from a Gaussian smearing of 0.2 eV. Each energy had a search for lower electronic states. rev-vdW-DF2's also tested for a magnet, and the other methods have spin only where it found one. Free molecules and solids were relaxed in rev-vdW-DF2 too, in cells and meshes of their own, and each method has one cutoff for them and the slab. Atoms count as bonded within 1.22 times the sum of their covalent radii plus 0.1 Å, and hollows of different stacking aren't told apart. Wavenumbers are with the slab held still, so by the reduced mass the stretch of a bond to one of its atoms is too low, by up to about half where that atom is much the lighter.", "search": "The learned potential PET-MAD relaxed 112 starts, which were made by docking it at random sites. It then tried 64 changes to the lowest. Another learned potential relaxed 144 more starts. DFT relaxed 7 of the proposed structures. Its state came from none of those searches' starts, but from a second search or a saddle's descent.", "known_errors": ["Against 9 binding energies of H, O and small molecules on Ru, Rh and Ir, derived from measurements, the mean absolute error was 0.33 eV (29% of the mean size) in rev-vdW-DF2, 0.49 (43%) in r²SCAN+rVV10, 0.33 (29%) in optB88-vdW and 0.29 (25%) in RPBE. In rev-vdW-DF2, all of them were too strong. RPBE's error is mostly that of NH₃ and two alkanes, which it binds too weakly or not at all. In rev-vdW-DF2, 7 differences between them of over 0.2 eV (0.61 on average) were 25% off, and 100% had the right sign. So rev-vdW-DF2 missed our pass mark (0.2 eV and 25%, with differences under 50% off and 85% right in sign). Trends between faces are barely tested. No measured case had a halogen, a precursor or a large ligand, or was on Mo or a compound.", "In all 26 whole reactions that were checked against tabulated enthalpies (of metal halides, carbonyls and RuO₄), all four methods put the way from the gaseous precursor to the film too far uphill, by a mean 1.6 to 1.9 eV a molecule (47% to 57% of the mean size). Their spread doesn't show this error, and how it's shared among the steps is unknown.", "A random 75 early fragments were searched again, about three times as hard and from another seed. In rev-vdW-DF2 that found a state over 0.1 eV lower (3% of a mean formation energy) in 6 of them, by at most 0.8 eV. The larger ones among them had had about 50 to 65 starts on PET-MAD, where later ones have 112."], "first_starts_that_became_something_else_on_PET-MAD": {"AlF* + I*": 88}, "formation_energy_eV": {"reaction": "Al(solid) + HF(g) + HI(g) → AlFI* + H2(g)", "rev-vdW-DF2": -4.8, "r²SCAN+rVV10": -5.16, "optB88-vdW": -4.9, "RPBE": -3.97, "range": "1.19 eV, 25% of their mean size (0.36 eV without RPBE)", "signs": "agree"}, "in_rev-vdW-DF2": {"bonded": "Al to 2 Al and 2 Co; I to 2 Al and 2 Co", "bonds_to_the_slab_Å": {"Al1–Co(s)": [2.23, 2.51], "Al1–Al(s)": [2.81, 2.81], "I3–Co(s)": [2.57, 2.66], "I3–Al(s)": [3.04, 3.04]}, "own_bonds_Å": {"Al1–F2": 1.66}, "bader_charge_e": 0.43, "bader_charges_e": {"Al1": 1.64, "F2": -0.88, "I3": -0.33}, "work_function_eV": {"clean": 5.0, "with_it": 5.17}, "d_band_centre_of_the_bonded_atoms_when_clean_eV": -0.72, "largest_move_of_a_slab_atom_Å": 0.2, "wavenumbers_cm-1": "34 67 75 99 120 166 188 253 822", "poses_and_their_eV_above_it_on_the_structures_mesh": [["Al to 2 Al and 2 Co; I to 2 Al and 2 Co", 0.0], ["Al to 2 Al and 1 Co; I to 1 Co", 0.5], ["Al to 2 Al and 2 Co; F to 1 Al", 0.79]], "structure_Å": "Al1 0.00 0.00 1.78; F2 -0.04 -0.06 3.44; I3 -1.93 -2.73 2.14; Al(s) -1.89 0.92 -0.08; Al(s) 1.49 -1.48 -0.08; Co(s) 0.62 0.88 -0.17; Co(s) -1.02 -1.44 0.00; Al(s) -0.12 -3.81 -0.06; Al(s) -3.55 -1.39 -0.06; Co(s) -2.63 -3.72 -0.13"}, "doubts": ["Some of these results are doubtful; see the notes after them."], "notes_on_the_results": {"doubts": ["It is 0.50 eV higher in rev-vdW-DF2 in the lowest pose found with no bond past the usual limit.", "In DFT 3 of its 7 starts didn't stay whole, and the lowest of those became AlF* + I*, so this minimum may be a high and short-lived one, whose energy is no guide to how strongly the face binds it."]}, "run_times": ["a search for a fragment's poses with the learned potential PET-MAD (67 atoms): 360 s on 16 vCPUs (AMD EPYC).", "relaxations with a learned potential, and not DFT (67 atoms): 20 s on one shared H100.", "rev-vdW-DF2 relaxation of a slab, 8 runs (64 to 67 atoms): 17 to 223 s each on 16 vCPUs (AMD EPYC, Intel Xeon).", "rev-vdW-DF2 single point on a slab, with a search for lower electronic states, 3 runs (64 to 67 atoms): 11 to 272 s each on 16 vCPUs (AMD EPYC).", "r²SCAN+rVV10 single point on a slab, with a search for lower electronic states, 2 runs (64 to 67 atoms): 62 to 72 s each on 16 vCPUs (AMD EPYC).", "optB88-vdW single point on a slab, with a search for lower electronic states, 2 runs (64 to 67 atoms): 23 to 117 s each on 16 vCPUs (AMD EPYC, Intel Xeon).", "RPBE single point on a slab, with a search for lower electronic states, 2 runs (64 to 67 atoms): 15 to 27 s each on 16 vCPUs (AMD EPYC, Intel Xeon).", "rev-vdW-DF2 force constants of an adsorbate by finite differences in the DFT code (67 atoms): 145 s on 16 vCPUs (AMD EPYC)."]}